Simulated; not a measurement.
{"formula": "Sr2MgSi2O7", "space_group": "P2_1/c", "property": "relaxed structure and formation energy", "method": {"name": "r²SCAN", "program": "dft", "known_error": "On oxides and halides in our tests, it missed measured formation enthalpies by 0.07 eV per atom and volumes by 1% on average. Its competing phases and elements may have used any of our builds. Put on one zero, their energies agreed within 0.13 meV per atom in nine of ten, but about one magnetic run in fifty ended in another state."}, "notes": ["A learned potential took the relaxation's first steps, and DFT finished it. No distortion of lower symmetry was looked for, except any that an order of spins or orbitals brings, so the crystal may be unstable against one.", "The hull is built from a list of measured and predicted phases of these elements, in the same method. Most of those were relaxed by a learned potential and then loosely by DFT, which in a few left the potential's cell as it was.", "A label such as Sr1 counts that element's sites, in the structure's order.", "The formation energy is relative to fcc Sr (ferromagnetic in r²SCAN, unlike the real metal; the moments lower that metal by about 8 meV per Sr atom), hcp Mg, diamond Si and O₂ molecules.", "The relaxed crystal is itself among the listed phases, one from the Materials Project.", "The gap in r²SCAN is typically 20 to 30% too narrow, by our tests."], "structure": {"cell": {"a": 9.486, "b": 7.934, "c": 10.288, "beta": 122.86}, "sites": [["Sr", "4e", 0.0675, 0.0368, 0.2646], ["Sr", "4e", 0.4282, 0.732, 0.9547], ["Mg", "4e", 0.2768, 0.1148, 0.6606], ["Si", "4e", 0.1185, 0.7231, 0.0364], ["Si", "4e", 0.3499, 0.0353, 0.138], ["O", "4e", 0.062, 0.1935, 0.6243], ["O", "4e", 0.1234, 0.7251, 0.1954], ["O", "4e", 0.1845, 0.5878, 0.516], ["O", "4e", 0.2433, 0.5848, 0.0341], ["O", "4e", 0.3177, 0.2143, 0.0506], ["O", "4e", 0.3591, 0.0484, 0.2997], ["O", "4e", 0.486, 0.0501, 0.8467]], "relaxed_in": "r²SCAN", "before_relaxation": {"source": "a calculated one from the Alexandria database", "space_group": "P2_1/c", "cell": {"a": 9.551, "b": 8.067, "c": 10.43, "beta": 122.55}, "sites": [["Sr", "4e", 0.0602, 0.0273, 0.2563], ["Sr", "4e", 0.4297, 0.7311, 0.9577], ["Mg", "4e", 0.2741, 0.1182, 0.6555], ["Si", "4e", 0.1177, 0.7204, 0.0352], ["Si", "4e", 0.3544, 0.0294, 0.1428], ["O", "4e", 0.0628, 0.1998, 0.6259], ["O", "4e", 0.1203, 0.7199, 0.1924], ["O", "4e", 0.1894, 0.5925, 0.5191], ["O", "4e", 0.238, 0.5797, 0.0286], ["O", "4e", 0.3243, 0.2071, 0.0569], ["O", "4e", 0.3599, 0.0403, 0.3021], ["O", "4e", 0.4815, 0.056, 0.8425]]}}, "values": {"formation_energy_eV_per_atom": -3.223, "energy_above_hull_meV_per_atom": 23, "cohesive_energy_eV_per_atom": 6.1, "band_gap_eV": 5.26, "gap_is_direct": true, "least_direct_gap_eV": 5.26, "density_g_per_cm3": 3.76, "volume_Å3_per_atom": 13.55, "magnetic_order": "none", "dimensions_of_bonding": 3, "is_polar": false, "nearest_neighbours_Å": {"Si–O": 1.61, "Mg–O": 1.94, "Sr–O": 2.45}, "neighbours": {"Sr1": "8 O (7 at 2.53 to 2.77 and 1 at 3.26 Å) and 2 Si at 3.23 and 3.29 Å [1 more O at 3.44 Å]", "Sr2": "8 O at 2.45 to 3.06 Å", "Mg": "4 O (2 at 1.94 and 2 at 1.96 Å) [MgO₄, with angles of 99 to 132°]", "Si1 and Si2": "4 O at 1.61 to 1.69 Å [SiO₄ tetrahedron, angles 105 to 118°]", "O1 and O4": "1 Si at 1.62 to 1.63 Å, 1 Mg at 1.96 Å and 2 Sr at 2.53 to 2.77 Å", "O2 and O6": "1 Si at 1.61 to 1.62 Å and 3 Sr at 2.55 to 2.70 Å", "O3": "2 Si at 1.68 and 1.69 Å (133° apart) and 2 Sr at 2.59 and 3.06 Å", "O5 and O7": "1 Si at 1.62 to 1.63 Å, 1 Mg at 1.94 Å and 2 Sr (1 at 2.45 to 2.48 and 1 at 2.93 to 3.26 Å)"}, "shortest_distances_of_other_pairs_Å": {"Mg–Si": 2.9, "Si–Si": 3.09, "Sr–Mg": 3.48, "Sr–Sr": 3.58}, "lowest_mixture_of_other_formulas": [{"formula": "SrSiO3", "space_group": "C2/c", "share_of_atoms": 0.417, "formation_energy_eV_per_atom": -3.271, "structure_is_from": "the Materials Project"}, {"formula": "Sr3MgSi2O8", "space_group": "C2/c", "share_of_atoms": 0.389, "formation_energy_eV_per_atom": -3.258, "structure_is_from": "the Materials Project"}, {"formula": "Mg2SiO4", "space_group": "Pnma", "share_of_atoms": 0.194, "formation_energy_eV_per_atom": -3.079, "structure_is_from": "the Materials Project"}], "energy_above_that_mixture_meV_per_atom": 5}, "measured": ["Measured on Sr2MgSi2O7 (P-421m): formation enthalpy -3.3309 eV/atom (298 K).", "Measured on Sr2MgSi2O7 (P-421m): formation enthalpy -921.74 kcal/mol (298 K).", "Measured on Sr2MgSi2O7 (P-421m): optical gap 7.29 eV (powder, 10 K, host exciton peak in synchrotron VUV excitation spectrum).", "Measured on Sr2MgSi2O7 (P-421m): volume 13.81 Å³/atom (293 K, diffraction)."], "notes_on_the_results": {"notes": ["Through its 8 O, Sr1 shares a face with 1 Sr, edges with 4 Sr, 1 Mg and 2 Si, and corners with 2 Mg and 5 Si. Through its 8 O, Sr2 shares a face with 1 Sr, edges with 4 Sr and 3 Si, and corners with 4 Mg and 3 Si. Through its 4 O, Mg shares an edge with 1 Sr, and corners with 6 Sr and 4 Si. Through its 4 O, Si1 shares edges with 3 Sr, and corners with 3 Sr, 2 Mg and 1 Si (Si–O–Si 133°). Through its 4 O, Si2 shares edges with 2 Sr, and corners with 5 Sr, 2 Mg and 1 Si (Si–O–Si 133°).", "The crystal lies 23 meV per atom above another structure of this formula, a measured one (COD 4317123) in space group P-42_1m. That structure has a formation energy of −3.246 eV per atom and 13.8 Å³ per atom, and is listed with 24 atoms in its primitive cell. On its own mesh of k-points, that structure's gap is 5.3 eV in r²SCAN.", "No moments survive from a start with parallel spins.", "The band gap is direct, at Γ."]}, "run_times": {"relaxation_and_ground_state": ["The learned potential PET-MAD, first guess at the structure, which DFT may not use (48 atoms): 15 s on 4 vCPUs (Intel Xeon).", "r²SCAN single point, 2 runs (48 atoms): 19 s (16 k-points, spin-polarised) and 21 s (64 k-points) on 16 vCPUs (AMD EPYC).", "r²SCAN relaxation (48 atoms, 16 k-points, 6 steps): 20 s on 16 vCPUs (AMD EPYC).", "r²SCAN single point with band energies, 2 runs (48 atoms, 16 k-points): 13 s (bands at 5 k-points) and 39 s (bands at 68 k-points) on 16 vCPUs (AMD EPYC).", "Together these used 31 vCPU-minutes."]}}